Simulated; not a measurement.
{"series": "Selective deposition: a molecule's loss from a layer of each inhibitor on bare TiN(100), by H₂ [hydrogen]", "what_changes": "the inhibitor", "about": "These values are gathered from the members' own records, and the series may have further members that aren't given here. A pair of members is compared in the methods that have both. The methods disagree on it if two put it in opposite orders, each by more than any stated margin, and it's otherwise too close to tell if one is within that margin. Signs are counted likewise. A percentage is null where the mean size is within the margin. Agreement between methods doesn't show that they're right.", "quantities": [{"quantity": "the energy of the fastest reaction's top, from the reactants, in eV", "methods_and_checks": ["Each member is the first loss from one small, full layer, of a molecule from its better-held half (or of the nearest pairs, for a disulfide). A molecule's going back as it came is left out of the losses by heat. Which sorts were searched depends on what lies near those molecules, such as a proton of the face's, so a difference between members may be their packings' doing. A lower path, or another reaction altogether, may exist. Plane-wave PAW DFT on slabs in the DFT code. Learned potentials proposed the structures, r²SCAN+rVV10 converged them, and any other method is a single point on those. Energies have no zero-point terms. The fastest of the searched reactions is taken for each member, by transition-state theory at 250 °C and 10 Pa, so its sort can change along the series. No rate can exceed the gas's collisions with a site. A star marks what is bound to the surface, and an amorphous face is one small patch, whose sites may not be typical. A product can fall back until its by-product leaves, or until a further step uses it up, which is assumed to take a second. An H atom that splits off an arriving molecule on a metal is assumed not to return. This method's transition states missed our check against measurements: r²SCAN+rVV10 put 18 of 19, mostly of small molecules on silicon and metals, lower against the gas than experiments do, and was off by 0.38 eV on average (76% of their mean size, or 3.7 decades in a rate at 250 °C), and rev-vdW-DF2 by 0.30 eV (59%). A second check judged r²SCAN+rVV10's mean errors by pass marks that we fixed beforehand. Its measurements are mostly of small molecules, and its desorptions mostly of weakly bound ones, near 200 K. The 55 free-energy barriers to desorption from metals were 22% off, mostly too high, which passes, but is no better than guessing one value for all (rev-vdW-DF2 was 30% off, mostly too low, and misses). Without Au and Ag r²SCAN+rVV10's error is 32%, which would miss. The 31 on bare oxides and graphite were 18% off, which passes (rev-vdW-DF2 was 29% off, and misses). The 20 prefactors of desorption were 1.5 decades off, mostly too high, which only just passes, but is no better than guessing one value for all. The 16 free-energy barriers to a first reaction on metals were 26% off, mostly too low, which misses (rev-vdW-DF2 was 26% off, mostly too low, and misses). The 14 free-energy barriers to a layer's decomposition on metals were 51% off, mostly too high, which misses, and is no better than guessing one value for all (rev-vdW-DF2 was 50% off, and misses). The worst was four times too high, in a perfect layer that left its fragments no free site, and 3 more layers gave no value. The 10 chances that a precursor reacts at a collision were 4.2 decades off, too high in 8, which misses, and is no better than guessing one value for all (rev-vdW-DF2 was 4.0 decades off, too high in 8, and misses). About half of those references are our estimates from the dose that saturates a face, whereas the calculation is for its best site. The 12 chances that H₂ or CH₄ reacts at a collision with a metal were 1.6 decades off, too high in 12, which passes (rev-vdW-DF2 was 1.0 decades off, too high in 10, and passes). The 43 full layers' densities were 27% off, which misses. On metals the outcome was right for 42 of 43 molecules that react on heating, and 18 of 27 that leave whole, which misses. Another 5 of its slowest cases hadn't ended. No rate was checked for a precursor of Mo, Ru or Hf, on a native oxide, or for any precursor on a layer. These are calculated steps on ideal slabs, and no forecast of whether or where a film grows, even where the methods agree. A rule that we built on such steps called 22 of 50 published cases of selective deposition rightly (44%), where always saying “no selectivity” gets 25."], "members": [{"member": "AcOH [acetic acid]", "note": "C₂H₃O₂* + H₂ → AcOH + H*. Another proposed path, which might be lower, came to nothing in DFT. Its saddle is very loose, or another motion's. In r²SCAN+rVV10 its products lie 1.76 eV above that top, which can matter more to its rate. Its cell is the wider one. ", "r²SCAN+rVV10": 1.11, "rev-vdW-DF2": 1.13, "optB88-vdW": 1.1}, {"member": "BuPO₃H₂ [butylphosphonic acid]", "note": "C₄H₁₀O₃P* + H₂ → BuPO₃H₂ + H*. A stretch of its way has no located saddle, and a higher one may lie there. In r²SCAN+rVV10 its products lie 1.39 eV above that top, which can matter more to its rate. Its cell is the wider one.", "r²SCAN+rVV10": 2.65, "rev-vdW-DF2": 2.6, "optB88-vdW": 2.65}, {"member": "CF₃COOH [trifluoroacetic acid]", "note": "C₂F₃O₂* + H₂ → CF₃COOH + H*. A stretch of its way has no located saddle, and a higher one may lie there. In r²SCAN+rVV10 its products lie 1.49 eV above that top, which can matter more to its rate. Its cell is the wider one. The layer is crowded, in that its weakest molecule gains 0.4 eV less than a lone one in r²SCAN+rVV10. Any one molecule's loss can relieve that, so a fast loss may only thin the layer.", "r²SCAN+rVV10": 1.54, "rev-vdW-DF2": 1.59, "optB88-vdW": 1.6}, {"member": "EtI [iodoethane]", "note": "C₂H₅* + H₂ → C₂H₆ + H*. Its cell is the wider one. The layer is crowded, in that its weakest molecule gains 0.3 eV less than a lone one in r²SCAN+rVV10. Any one molecule's loss can relieve that, so a fast loss may only thin the layer.", "r²SCAN+rVV10": 0.41, "rev-vdW-DF2": 0.43, "optB88-vdW": 0.5}, {"member": "EtOH [ethanol]", "note": "C₂H₅O* + H₂ → EtOH + H*. In r²SCAN+rVV10 its products lie 1.69 eV above that top, which can matter more to its rate. Its cell is the wider one.", "r²SCAN+rVV10": 0.44, "rev-vdW-DF2": 0.51, "optB88-vdW": 0.56}, {"member": "EtSH [ethanethiol]", "note": "C₂H₅S* + H₂ → EtSH + H*. Its top is no saddle, but a structure on the way that stands in for one, so it's rough. An estimate of a top's vibrations is raised by 0.07 eV at 500 K, which is the median excess of the calculated ones in like losses. In r²SCAN+rVV10 its products lie 0.87 eV above that top, which can matter more to its rate. Its cell is the wider one. The layer is crowded, in that its weakest molecule gains 0.3 eV less than a lone one in r²SCAN+rVV10. Any one molecule's loss can relieve that, so a fast loss may only thin the layer.", "r²SCAN+rVV10": 0.75, "rev-vdW-DF2": 0.86, "optB88-vdW": 0.84}, {"member": "Et₂S [diethyl sulfide]", "note": "C₂H₅S* + H₂ → C₂H₆S + H*. In r²SCAN+rVV10 its products lie 1.19 eV above that top, which can matter more to its rate. Its cell is the wider one.", "r²SCAN+rVV10": 0.43, "rev-vdW-DF2": 0.48, "optB88-vdW": 0.51}, {"member": "HCOOH [formic acid]", "note": "CHO₂* + H₂ → HCOOH + H*. A stretch of its way has no located saddle, and a higher one may lie there. In r²SCAN+rVV10 its products lie 0.99 eV above that top, which can matter more to its rate. Its cell is the wider one.", "r²SCAN+rVV10": 1.88, "rev-vdW-DF2": 1.9, "optB88-vdW": 1.94}, {"member": "Hacac [acetylacetone (enol)]", "note": "C₅H₇O₂* + H₂ → Hacac + H*. In r²SCAN+rVV10 its products lie 1.25 eV above that top, which can matter more to its rate. Its cell is the wider one.", "r²SCAN+rVV10": 0.98, "rev-vdW-DF2": 1.19, "optB88-vdW": 1.18}, {"member": "HexSH [hexanethiol]", "note": "C₆H₁₃S* + H₂ → HexSH + H*. A stretch of its way has no located saddle, and a higher one may lie there. In r²SCAN+rVV10 its products lie 0.91 eV above that top, which can matter more to its rate. Its cell is the wider one. ", "r²SCAN+rVV10": 1.32, "rev-vdW-DF2": 1.34, "optB88-vdW": 1.36}, {"member": "Hhfac [hexafluoroacetylacetone (enol)]", "note": "C₅HF₆O₂* + H₂ → Hhfac + H*. Its saddle is DFT's version of a proposed path's top, and wasn't joined to the reactants and the product, so a higher one may lie on the way. In r²SCAN+rVV10 its products lie 1.43 eV above that top, which can matter more to its rate. Its cell is the wider one. The layer is crowded, in that its weakest molecule gains 1.2 eV less than a lone one in r²SCAN+rVV10. Any one molecule's loss can relieve that, so a fast loss may only thin the layer.", "r²SCAN+rVV10": 1.35, "rev-vdW-DF2": 1.41, "optB88-vdW": 1.41}, {"member": "Hthd [2,2,6,6-tetramethyl-3,5-heptanedione (enol)]", "note": "C₁₁H₁₉O₂* + H₂ → Hthd + H*. Its top is the highest structure on the lowest way through all that DFT's search calculated, and may be no true saddle. Its top has no imaginary vibration among the atoms that were moved, so it's very flat, or needs more of the face to move. In r²SCAN+rVV10 its products lie 1.54 eV above that top, which can matter more to its rate. Its cell is the wider one.", "r²SCAN+rVV10": 1.22, "rev-vdW-DF2": 1.31, "optB88-vdW": 1.33}, {"member": "IMe [1,3-dimethylimidazol-2-ylidene]", "note": "C₅H₇N₂* + H₂ → IMe + H*. A stretch of its way has no located saddle, and a higher one may lie there. In r²SCAN+rVV10 its products lie 1.08 eV above that top, which can matter more to its rate. Its cell is the wider one. ", "r²SCAN+rVV10": 0.84, "rev-vdW-DF2": 0.85, "optB88-vdW": 0.9}, {"member": "MeSH [methanethiol]", "note": "CH₃S* + H₂ → MeSH + H*. In r²SCAN+rVV10 its products lie 0.67 eV above that top, which can matter more to its rate. Its cell is the wider one. The layer is crowded, in that its weakest molecule gains 0.7 eV less than a lone one in r²SCAN+rVV10. Any one molecule's loss can relieve that, so a fast loss may only thin the layer.", "r²SCAN+rVV10": 0.83, "rev-vdW-DF2": 0.9, "optB88-vdW": 0.9}, {"member": "MeSO₃H [methanesulfonic acid]", "note": "CH₃O₃S* + H₂ → MeSO₃H + H*. In r²SCAN+rVV10 its products lie 0.77 eV above that top, which can matter more to its rate. Its cell is the wider one.", "r²SCAN+rVV10": 2.6, "rev-vdW-DF2": 2.56, "optB88-vdW": 2.61}, {"member": "OctPO₃H₂ [octylphosphonic acid]", "note": "C₈H₁₈O₃P* + H₂ → OctPO₃H₂ + H*. Its saddle is very loose, or another motion's. In r²SCAN+rVV10 its products lie 3.02 eV above that top, which can matter more to its rate. Its cell is the wider one.", "r²SCAN+rVV10": 1.41, "rev-vdW-DF2": 1.54, "optB88-vdW": 1.58}, {"member": "PhNMe₂ [N,N-dimethylaniline]", "note": "C₈H₁₀N* + H₂ → PhNMe₂ + H*. In r²SCAN+rVV10 its products lie 0.67 eV above that top, which can matter more to its rate. Its cell is the wider one.", "r²SCAN+rVV10": 0.6, "rev-vdW-DF2": 0.63}, {"member": "PhSH [benzenethiol]", "note": "C₆H₅S* + H₂ → PhSH + H*. In r²SCAN+rVV10 its products lie 1.45 eV above that top, which can matter more to its rate. Its cell is the wider one. The layer is crowded, in that its weakest molecule gains 0.7 eV less than a lone one in r²SCAN+rVV10. Any one molecule's loss can relieve that, so a fast loss may only thin the layer.", "r²SCAN+rVV10": 0.82, "rev-vdW-DF2": 0.79, "optB88-vdW": 0.85}, {"member": "Si(nBu)(OH)₃ [butyltrihydroxysilane]", "note": "C₄H₁₁O₃Si* + H₂ → Si(nBu)(OH)₃ + H*. A stretch of its way has no located saddle, and a higher one may lie there. In r²SCAN+rVV10 its products lie 0.36 eV above that top, which can matter more to its rate. Its cell is the wider one.", "r²SCAN+rVV10": 2.82, "rev-vdW-DF2": 2.82, "optB88-vdW": 2.85}, {"member": "Si(nPr)(OMe)₃ [trimethoxy(propyl)silane]", "note": "C₅H₁₃O₂Si* + H₂ → C₅H₁₄O₂Si + H*. Its saddle is that of one stage of the reaction, and wasn't joined to the reactants and the product, so a higher one may lie on the way. In r²SCAN+rVV10 its products lie 0.55 eV above that top, which can matter more to its rate. Its cell is the wider one.", "r²SCAN+rVV10": 1.68, "rev-vdW-DF2": 1.58, "optB88-vdW": 1.59}, {"member": "Si(nPr)Cl₃ [trichloro(propyl)silane]", "note": "C₃H₇Cl₂Si* + H₂ → C₃H₈Cl₂Si + H*. In r²SCAN+rVV10 its products lie 0.99 eV above that top, which can matter more to its rate. Its cell is the wider one. The layer is crowded, in that its weakest molecule gains 0.3 eV less than a lone one in r²SCAN+rVV10. Any one molecule's loss can relieve that, so a fast loss may only thin the layer.", "r²SCAN+rVV10": 0.98, "rev-vdW-DF2": 1.05, "optB88-vdW": 1.08}, {"member": "SiMe₂(NMe₂)₂ [bis(dimethylamino)dimethylsilane]", "note": "C₄H₁₂NSi* + H₂ → C₄H₁₃NSi + H*. Bonds other than its own changed too, and the energies include that. Its cell is the wider one.", "r²SCAN+rVV10": 2.3, "rev-vdW-DF2": 2.22, "optB88-vdW": 2.23}, {"member": "SiMe₂(nOct)(NMe₂) [(dimethylamino)dimethyl(octyl)silane]", "note": "C₁₂H₂₈NSi* + H₂ → SiMe₂(nOct)(NMe₂) + H*. In r²SCAN+rVV10 its products lie 1.06 eV above that top, which can matter more to its rate. Its cell is the wider one.", "r²SCAN+rVV10": 0.57, "rev-vdW-DF2": 0.64}, {"member": "SiMe₃(NHSiMe₃) [hexamethyldisilazane]", "note": "C₆H₁₈NSi₂* + H₂ → SiMe₃(NHSiMe₃) + H*. In r²SCAN+rVV10 its products lie 1.06 eV above that top, which can matter more to its rate. Its cell is the wider one.", "r²SCAN+rVV10": 0.46, "rev-vdW-DF2": 0.42, "optB88-vdW": 0.46}, {"member": "SiMe₃Cl [chlorotrimethylsilane]", "note": "C₃H₉Si* + H₂ → C₃H₁₀Si + H*. Its cell is the wider one. The layer is crowded, in that its weakest molecule gains 0.4 eV less than a lone one in r²SCAN+rVV10. Any one molecule's loss can relieve that, so a fast loss may only thin the layer. ", "r²SCAN+rVV10": 0.7, "rev-vdW-DF2": 0.71, "optB88-vdW": 0.73}, {"member": "SiPh(OMe)₃ [trimethoxy(phenyl)silane]", "note": "C₈H₁₁O₂Si* + H₂ → C₈H₁₂O₂Si + H*. In r²SCAN+rVV10 its products lie 0.52 eV above that top, which can matter more to its rate. Its cell is the wider one.", "r²SCAN+rVV10": 2.0, "rev-vdW-DF2": 1.95, "optB88-vdW": 2.02}, {"member": "aniline", "note": "C₆H₆N* + H₂ → aniline + H*. In r²SCAN+rVV10 its products lie 1.42 eV above that top, which can matter more to its rate. Its cell is the wider one.", "r²SCAN+rVV10": 0.24, "rev-vdW-DF2": 0.3, "optB88-vdW": 0.35}, {"member": "butanal", "note": "C₄H₇O* + H₂ → butanal + H*. In r²SCAN+rVV10 its products lie 1.03 eV above that top, which can matter more to its rate. Its cell is the wider one. The layer is crowded, in that its weakest molecule gains 0.4 eV less than a lone one in r²SCAN+rVV10. Any one molecule's loss can relieve that, so a fast loss may only thin the layer.", "r²SCAN+rVV10": 0.73}, {"member": "iPrOH [isopropanol]", "note": "C₃H₇O* + H₂ → iPrOH + H*. In r²SCAN+rVV10 its products lie 1.04 eV above that top, which can matter more to its rate. Its cell is the wider one.", "r²SCAN+rVV10": 0.69, "rev-vdW-DF2": 0.66, "optB88-vdW": 0.71}, {"member": "pyridine", "note": "C₅H₄N* + H₂ → pyridine + H*. In r²SCAN+rVV10 its products lie 0.32 eV above that top, which can matter more to its rate. Its cell is the wider one.", "r²SCAN+rVV10": 0.47, "rev-vdW-DF2": 0.5, "optB88-vdW": 0.54}, {"member": "pyrrole", "note": "C₄H₄N* + H₂ → pyrrole + H*. In r²SCAN+rVV10 its products lie 0.31 eV above that top, which can matter more to its rate. Its cell is the wider one. The face has rearranged under the bound molecule, in that 1 of its Ti–C bonds parted. The binding includes that, and no barrier to it was searched for.", "r²SCAN+rVV10": 0.74, "rev-vdW-DF2": 0.79, "optB88-vdW": 0.79}, {"member": "tBuCOOH [pivalic acid]", "note": "C₅H₉O₂* + H₂ → tBuCOOH + H*. A stretch of its way has no located saddle, and a higher one may lie there. In r²SCAN+rVV10 its products lie 0.55 eV above that top, which can matter more to its rate. Its cell is the wider one. The layer is crowded, in that its weakest molecule gains 1.5 eV less than a lone one in r²SCAN+rVV10. Any one molecule's loss can relieve that, so a fast loss may only thin the layer.", "r²SCAN+rVV10": 1.68, "rev-vdW-DF2": 1.7, "optB88-vdW": 1.74}, {"member": "thiophene", "note": "C₄H₃S* + H₂ → thiophene + H*. In r²SCAN+rVV10 its products lie 0.34 eV above that top, which can matter more to its rate. Its cell is the wider one.", "r²SCAN+rVV10": 0.41, "rev-vdW-DF2": 0.43, "optB88-vdW": 0.5}, {"member": "triazole [1,2,4-triazole]", "note": "C₂H₂N₃* + H₂ → triazole + H*. In r²SCAN+rVV10 its products lie 0.91 eV above that top, which can matter more to its rate. Its cell is the wider one. The layer is crowded, in that its weakest molecule gains 0.5 eV less than a lone one in r²SCAN+rVV10. Any one molecule's loss can relieve that, so a fast loss may only thin the layer. ", "r²SCAN+rVV10": 1.09, "rev-vdW-DF2": 1.15, "optB88-vdW": 1.11}]}, {"quantity": "the fastest reaction's barrier from the bound molecule, in eV", "methods_and_checks": ["Each member is the first loss from one small, full layer, of a molecule from its better-held half (or of the nearest pairs, for a disulfide). A molecule's going back as it came is left out of the losses by heat. Which sorts were searched depends on what lies near those molecules, such as a proton of the face's, so a difference between members may be their packings' doing. A lower path, or another reaction altogether, may exist. Plane-wave PAW DFT on slabs in the DFT code. Learned potentials proposed the structures, r²SCAN+rVV10 converged them, and any other method is a single point on those. Energies have no zero-point terms. The fastest of the searched reactions is taken for each member, by transition-state theory at 250 °C and 10 Pa, so its sort can change along the series. No rate can exceed the gas's collisions with a site. A star marks what is bound to the surface, and an amorphous face is one small patch, whose sites may not be typical. A product can fall back until its by-product leaves, or until a further step uses it up, which is assumed to take a second. An H atom that splits off an arriving molecule on a metal is assumed not to return. This method's transition states missed our check against measurements: r²SCAN+rVV10 put 18 of 19, mostly of small molecules on silicon and metals, lower against the gas than experiments do, and was off by 0.38 eV on average (76% of their mean size, or 3.7 decades in a rate at 250 °C), and rev-vdW-DF2 by 0.30 eV (59%). A second check judged r²SCAN+rVV10's mean errors by pass marks that we fixed beforehand. Its measurements are mostly of small molecules, and its desorptions mostly of weakly bound ones, near 200 K. The 55 free-energy barriers to desorption from metals were 22% off, mostly too high, which passes, but is no better than guessing one value for all (rev-vdW-DF2 was 30% off, mostly too low, and misses). Without Au and Ag r²SCAN+rVV10's error is 32%, which would miss. The 31 on bare oxides and graphite were 18% off, which passes (rev-vdW-DF2 was 29% off, and misses). The 20 prefactors of desorption were 1.5 decades off, mostly too high, which only just passes, but is no better than guessing one value for all. The 16 free-energy barriers to a first reaction on metals were 26% off, mostly too low, which misses (rev-vdW-DF2 was 26% off, mostly too low, and misses). The 14 free-energy barriers to a layer's decomposition on metals were 51% off, mostly too high, which misses, and is no better than guessing one value for all (rev-vdW-DF2 was 50% off, and misses). The worst was four times too high, in a perfect layer that left its fragments no free site, and 3 more layers gave no value. The 10 chances that a precursor reacts at a collision were 4.2 decades off, too high in 8, which misses, and is no better than guessing one value for all (rev-vdW-DF2 was 4.0 decades off, too high in 8, and misses). About half of those references are our estimates from the dose that saturates a face, whereas the calculation is for its best site. The 12 chances that H₂ or CH₄ reacts at a collision with a metal were 1.6 decades off, too high in 12, which passes (rev-vdW-DF2 was 1.0 decades off, too high in 10, and passes). The 43 full layers' densities were 27% off, which misses. On metals the outcome was right for 42 of 43 molecules that react on heating, and 18 of 27 that leave whole, which misses. Another 5 of its slowest cases hadn't ended. No rate was checked for a precursor of Mo, Ru or Hf, on a native oxide, or for any precursor on a layer. These are calculated steps on ideal slabs, and no forecast of whether or where a film grows, even where the methods agree. A rule that we built on such steps called 22 of 50 published cases of selective deposition rightly (44%), where always saying “no selectivity” gets 25."], "members": [{"member": "AcOH [acetic acid]", "note": "C₂H₃O₂* + H₂ → AcOH + H*. Another proposed path, which might be lower, came to nothing in DFT. Its saddle is very loose, or another motion's. In r²SCAN+rVV10 its products lie 1.76 eV above that top, which can matter more to its rate. Its cell is the wider one. ", "r²SCAN+rVV10": 1.22, "rev-vdW-DF2": 1.23, "optB88-vdW": 1.23}, {"member": "CF₃COOH [trifluoroacetic acid]", "note": "C₂F₃O₂* + H₂ → CF₃COOH + H*. A stretch of its way has no located saddle, and a higher one may lie there. In r²SCAN+rVV10 its products lie 1.49 eV above that top, which can matter more to its rate. Its cell is the wider one. The layer is crowded, in that its weakest molecule gains 0.4 eV less than a lone one in r²SCAN+rVV10. Any one molecule's loss can relieve that, so a fast loss may only thin the layer.", "r²SCAN+rVV10": 1.57, "rev-vdW-DF2": 1.62, "optB88-vdW": 1.66}, {"member": "EtI [iodoethane]", "note": "C₂H₅* + H₂ → C₂H₆ + H*. Its cell is the wider one. The layer is crowded, in that its weakest molecule gains 0.3 eV less than a lone one in r²SCAN+rVV10. Any one molecule's loss can relieve that, so a fast loss may only thin the layer.", "r²SCAN+rVV10": 0.7, "rev-vdW-DF2": 0.66, "optB88-vdW": 0.74}, {"member": "EtOH [ethanol]", "note": "C₂H₅O* + H₂ → EtOH + H*. In r²SCAN+rVV10 its products lie 1.69 eV above that top, which can matter more to its rate. Its cell is the wider one.", "r²SCAN+rVV10": 0.47, "rev-vdW-DF2": 0.46, "optB88-vdW": 0.51}, {"member": "EtSH [ethanethiol]", "note": "C₂H₅S* + H₂ → EtSH + H*. Its top is no saddle, but a structure on the way that stands in for one, so it's rough. An estimate of a top's vibrations is raised by 0.07 eV at 500 K, which is the median excess of the calculated ones in like losses. In r²SCAN+rVV10 its products lie 0.87 eV above that top, which can matter more to its rate. Its cell is the wider one. The layer is crowded, in that its weakest molecule gains 0.3 eV less than a lone one in r²SCAN+rVV10. Any one molecule's loss can relieve that, so a fast loss may only thin the layer.", "r²SCAN+rVV10": 0.85, "rev-vdW-DF2": 0.87, "optB88-vdW": 0.88}, {"member": "Et₂S [diethyl sulfide]", "note": "C₂H₅S* + H₂ → C₂H₆S + H*. In r²SCAN+rVV10 its products lie 1.19 eV above that top, which can matter more to its rate. Its cell is the wider one.", "r²SCAN+rVV10": 0.57, "rev-vdW-DF2": 0.57, "optB88-vdW": 0.6}, {"member": "HCOOH [formic acid]", "note": "CHO₂* + H₂ → HCOOH + H*. A stretch of its way has no located saddle, and a higher one may lie there. In r²SCAN+rVV10 its products lie 0.99 eV above that top, which can matter more to its rate. Its cell is the wider one.", "r²SCAN+rVV10": 1.96, "rev-vdW-DF2": 1.98, "optB88-vdW": 2.05}, {"member": "Hacac [acetylacetone (enol)]", "note": "C₅H₇O₂* + H₂ → Hacac + H*. In r²SCAN+rVV10 its products lie 1.25 eV above that top, which can matter more to its rate. Its cell is the wider one.", "r²SCAN+rVV10": 1.22, "rev-vdW-DF2": 1.36, "optB88-vdW": 1.38}, {"member": "Hhfac [hexafluoroacetylacetone (enol)]", "note": "C₅HF₆O₂* + H₂ → Hhfac + H*. Its saddle is DFT's version of a proposed path's top, and wasn't joined to the reactants and the product, so a higher one may lie on the way. In r²SCAN+rVV10 its products lie 1.43 eV above that top, which can matter more to its rate. Its cell is the wider one. The layer is crowded, in that its weakest molecule gains 1.2 eV less than a lone one in r²SCAN+rVV10. Any one molecule's loss can relieve that, so a fast loss may only thin the layer.", "r²SCAN+rVV10": 1.58, "rev-vdW-DF2": 1.58, "optB88-vdW": 1.61}, {"member": "Hthd [2,2,6,6-tetramethyl-3,5-heptanedione (enol)]", "note": "C₁₁H₁₉O₂* + H₂ → Hthd + H*. Its top is the highest structure on the lowest way through all that DFT's search calculated, and may be no true saddle. Its top has no imaginary vibration among the atoms that were moved, so it's very flat, or needs more of the face to move. In r²SCAN+rVV10 its products lie 1.54 eV above that top, which can matter more to its rate. Its cell is the wider one.", "r²SCAN+rVV10": 1.38, "rev-vdW-DF2": 1.42, "optB88-vdW": 1.47}, {"member": "IMe [1,3-dimethylimidazol-2-ylidene]", "note": "C₅H₇N₂* + H₂ → IMe + H*. A stretch of its way has no located saddle, and a higher one may lie there. In r²SCAN+rVV10 its products lie 1.08 eV above that top, which can matter more to its rate. Its cell is the wider one. ", "r²SCAN+rVV10": 0.91, "rev-vdW-DF2": 0.93, "optB88-vdW": 1.01}, {"member": "MeSH [methanethiol]", "note": "CH₃S* + H₂ → MeSH + H*. In r²SCAN+rVV10 its products lie 0.67 eV above that top, which can matter more to its rate. Its cell is the wider one. The layer is crowded, in that its weakest molecule gains 0.7 eV less than a lone one in r²SCAN+rVV10. Any one molecule's loss can relieve that, so a fast loss may only thin the layer.", "r²SCAN+rVV10": 0.97, "rev-vdW-DF2": 0.97, "optB88-vdW": 0.99}, {"member": "MeSO₃H [methanesulfonic acid]", "note": "CH₃O₃S* + H₂ → MeSO₃H + H*. In r²SCAN+rVV10 its products lie 0.77 eV above that top, which can matter more to its rate. Its cell is the wider one.", "r²SCAN+rVV10": 2.66, "rev-vdW-DF2": 2.62, "optB88-vdW": 2.69}, {"member": "OctPO₃H₂ [octylphosphonic acid]", "note": "C₈H₁₈O₃P* + H₂ → OctPO₃H₂ + H*. Its saddle is very loose, or another motion's. In r²SCAN+rVV10 its products lie 3.02 eV above that top, which can matter more to its rate. Its cell is the wider one.", "r²SCAN+rVV10": 1.65, "rev-vdW-DF2": 1.61, "optB88-vdW": 1.66}, {"member": "PhNMe₂ [N,N-dimethylaniline]", "note": "C₈H₁₀N* + H₂ → PhNMe₂ + H*. In r²SCAN+rVV10 its products lie 0.67 eV above that top, which can matter more to its rate. Its cell is the wider one.", "rev-vdW-DF2": 0.71, "optB88-vdW": 0.78}, {"member": "PhSH [benzenethiol]", "note": "C₆H₅S* + H₂ → PhSH + H*. In r²SCAN+rVV10 its products lie 1.45 eV above that top, which can matter more to its rate. Its cell is the wider one. The layer is crowded, in that its weakest molecule gains 0.7 eV less than a lone one in r²SCAN+rVV10. Any one molecule's loss can relieve that, so a fast loss may only thin the layer.", "r²SCAN+rVV10": 1.01, "rev-vdW-DF2": 0.93, "optB88-vdW": 1.01}, {"member": "Si(nBu)(OH)₃ [butyltrihydroxysilane]", "note": "C₄H₁₁O₃Si* + H₂ → Si(nBu)(OH)₃ + H*. A stretch of its way has no located saddle, and a higher one may lie there. In r²SCAN+rVV10 its products lie 0.36 eV above that top, which can matter more to its rate. Its cell is the wider one.", "r²SCAN+rVV10": 2.85, "rev-vdW-DF2": 2.86, "optB88-vdW": 2.92}, {"member": "Si(nPr)Cl₃ [trichloro(propyl)silane]", "note": "C₃H₇Cl₂Si* + H₂ → C₃H₈Cl₂Si + H*. In r²SCAN+rVV10 its products lie 0.99 eV above that top, which can matter more to its rate. Its cell is the wider one. The layer is crowded, in that its weakest molecule gains 0.3 eV less than a lone one in r²SCAN+rVV10. Any one molecule's loss can relieve that, so a fast loss may only thin the layer.", "r²SCAN+rVV10": 1.3, "rev-vdW-DF2": 1.32, "optB88-vdW": 1.37}, {"member": "SiMe₂(NMe₂)₂ [bis(dimethylamino)dimethylsilane]", "note": "C₄H₁₂NSi* + H₂ → C₄H₁₃NSi + H*. Bonds other than its own changed too, and the energies include that. Its cell is the wider one.", "r²SCAN+rVV10": 2.37, "rev-vdW-DF2": 2.24, "optB88-vdW": 2.25}, {"member": "SiMe₂(nOct)(NMe₂) [(dimethylamino)dimethyl(octyl)silane]", "note": "C₁₂H₂₈NSi* + H₂ → SiMe₂(nOct)(NMe₂) + H*. In r²SCAN+rVV10 its products lie 1.06 eV above that top, which can matter more to its rate. Its cell is the wider one.", "r²SCAN+rVV10": 0.67, "rev-vdW-DF2": 0.66, "optB88-vdW": 0.71}, {"member": "SiMe₃(NHSiMe₃) [hexamethyldisilazane]", "note": "C₆H₁₈NSi₂* + H₂ → SiMe₃(NHSiMe₃) + H*. In r²SCAN+rVV10 its products lie 1.06 eV above that top, which can matter more to its rate. Its cell is the wider one.", "r²SCAN+rVV10": 0.49, "rev-vdW-DF2": 0.47, "optB88-vdW": 0.54}, {"member": "SiPh(OMe)₃ [trimethoxy(phenyl)silane]", "note": "C₈H₁₁O₂Si* + H₂ → C₈H₁₂O₂Si + H*. In r²SCAN+rVV10 its products lie 0.52 eV above that top, which can matter more to its rate. Its cell is the wider one.", "r²SCAN+rVV10": 2.17, "rev-vdW-DF2": 2.08, "optB88-vdW": 2.16}, {"member": "aniline", "note": "C₆H₆N* + H₂ → aniline + H*. In r²SCAN+rVV10 its products lie 1.42 eV above that top, which can matter more to its rate. Its cell is the wider one.", "r²SCAN+rVV10": 0.49, "rev-vdW-DF2": 0.48, "optB88-vdW": 0.55}, {"member": "butanal", "note": "C₄H₇O* + H₂ → butanal + H*. In r²SCAN+rVV10 its products lie 1.03 eV above that top, which can matter more to its rate. Its cell is the wider one. The layer is crowded, in that its weakest molecule gains 0.4 eV less than a lone one in r²SCAN+rVV10. Any one molecule's loss can relieve that, so a fast loss may only thin the layer.", "r²SCAN+rVV10": 0.85, "rev-vdW-DF2": 0.8, "optB88-vdW": 0.84}, {"member": "pyridine", "note": "C₅H₄N* + H₂ → pyridine + H*. In r²SCAN+rVV10 its products lie 0.32 eV above that top, which can matter more to its rate. Its cell is the wider one.", "r²SCAN+rVV10": 0.65, "rev-vdW-DF2": 0.62}, {"member": "pyrrole", "note": "C₄H₄N* + H₂ → pyrrole + H*. In r²SCAN+rVV10 its products lie 0.31 eV above that top, which can matter more to its rate. Its cell is the wider one. The face has rearranged under the bound molecule, in that 1 of its Ti–C bonds parted. The binding includes that, and no barrier to it was searched for.", "r²SCAN+rVV10": 0.89, "rev-vdW-DF2": 0.89, "optB88-vdW": 0.91}, {"member": "tBuCOOH [pivalic acid]", "note": "C₅H₉O₂* + H₂ → tBuCOOH + H*. A stretch of its way has no located saddle, and a higher one may lie there. In r²SCAN+rVV10 its products lie 0.55 eV above that top, which can matter more to its rate. Its cell is the wider one. The layer is crowded, in that its weakest molecule gains 1.5 eV less than a lone one in r²SCAN+rVV10. Any one molecule's loss can relieve that, so a fast loss may only thin the layer.", "r²SCAN+rVV10": 1.9, "rev-vdW-DF2": 1.87, "optB88-vdW": 1.94}, {"member": "thiophene", "note": "C₄H₃S* + H₂ → thiophene + H*. In r²SCAN+rVV10 its products lie 0.34 eV above that top, which can matter more to its rate. Its cell is the wider one.", "r²SCAN+rVV10": 0.64, "rev-vdW-DF2": 0.63, "optB88-vdW": 0.7}, {"member": "triazole [1,2,4-triazole]", "note": "C₂H₂N₃* + H₂ → triazole + H*. In r²SCAN+rVV10 its products lie 0.91 eV above that top, which can matter more to its rate. Its cell is the wider one. The layer is crowded, in that its weakest molecule gains 0.5 eV less than a lone one in r²SCAN+rVV10. Any one molecule's loss can relieve that, so a fast loss may only thin the layer. ", "r²SCAN+rVV10": 1.15, "rev-vdW-DF2": 1.21, "optB88-vdW": 1.19}]}, {"quantity": "the fastest reaction's effective free-energy barrier G at 250 °C and 10 Pa, in eV, such that its rate for a site is (kT/h) exp(−G/kT)"}]}